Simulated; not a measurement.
{"reaction": "Pt(CO)3(PMe3) → Pt(CO)3 + PMe3", "what": "Loss of PMe3 from tricarbonyl(trimethylphosphine)platinum as a neutral molecule, in the gas", "ligands": {"CO": "carbonyl", "PMe3": "trimethylphosphine"}, "about": "Each species is calculated as one uncharged molecule in vacuum, in its lowest form found, whatever its form in a real solid, liquid or vapour. Molecules are chosen to fill series, and some have never been made.", "series": ["Loss of L from Pt(CO)3L as a neutral molecule, in the gas"], "method": {"program": "The DFT code, in Gaussian basis sets, with all electrons and scalar relativity (X2C).", "structures": "Shapes, conformers and spins were searched with the learned potential OrbMol-v2. The lowest few of each spin were then relaxed in PBE0-D3(BJ), which also gave the harmonic vibrations. That used x2c-TZVPPall on C and H, and the energies' basis on other atoms.", "energies": "Single points on those structures, each with a search for lower electronic states, in x2c-TZVPPall (quadruple zeta from K on) with added diffuse functions, and with no counterpoise correction. Open shells are unrestricted, and so is a singlet where that lowers it. Each species has the spin that is lowest in ωB97M-V, which is the main method. ωB97M(2) is a double hybrid.", "CCSD(T)": "On restricted Hartree–Fock orbitals, in x2c-TZVPPall, plus MP2's change on going to x2c-QZVPPall with added diffuse functions. Hf to Hg instead have cc-pwCVTZ-PP and cc-pwCVQZ-PP, with core potentials. The valence is correlated, with any shells just under it, and the rest is frozen. It isn't extrapolated to a complete basis.", "thermal_terms": "An ideal gas at 1 bar, of rigid rotors with PBE0-D3(BJ)'s unscaled harmonic vibrations. The entropy of modes under about 100 cm⁻¹ is damped by Grimme's formula. Only one conformer counts, so entropies and free energies of floppy molecules are rough. All the methods share these terms, and the spin–orbit shift.", "charges_and_bond_orders": "Intrinsic charges and spin populations come from the DFT code's own form of intrinsic atomic orbitals, and bond orders are Wiberg–Mayer indices in similar orbitals.", "spin_orbit_coupling": "Its shift is that of self-consistent two-component PBE0, in a triple-zeta basis with spin–orbit core potentials on heavy atoms. A light degenerate radical has its first-order lowering instead, and a free F, Cl or Br atom has its hydride's shift plus that lowering (an atom's from the DFT code's built-in PBE atom)."}, "check_against_measurements": "This reaction counts as unchecked, as the check had too few cases like it. On 25 measured binding enthalpies of neutral ligands (mostly CO on transition metals, and amines and ethers on group 13), ωB97M-V is off by a mean of 13 kJ/mol (12%), and misses the marks that were set beforehand.", "check_of_the_search": "Of 139 random reactions that were searched again, with 2.5 times the effort and other random starts, 0 of 263 species and 2 of 32 saddles came out over 4 kJ/mol lower. The largest fall in a barrier was 41 kJ/mol (13%). The reaction enthalpies moved by a mean of 0.1 kJ/mol (0.04%). That leaves out 1 whose repeat hadn't ended.", "products_less_reactants": {"enthalpy_at_298_K_kJ_per_mol": {"ωB97M-V": 106.9, "PBE0-D3(BJ)": 120.0, "r²SCAN-D4": 121.5, "ωB97M(2)": 120.7, "CCSD(T)": 108.6}, "agreement": "The 5 values agree on its sign. They span 15 kJ/mol, or 14% of ωB97M-V's.", "its_parts_kJ_per_mol": {"ωB97M-V electronic energy": 113.1, "spin–orbit shift": 0.9, "PBE0-D3(BJ) zero-point energy": -6.4, "heating to 298 K": -0.7}, "PBE0-D3(BJ)_entropy_at_298_K_J_per_mol_K": 165, "ωB97M-V_Gibbs_energy_at_1_bar_kJ_per_mol": {"298 K": 58, "500 K": 22, "700 K": -14}, "D3(BJ)_dispersion's_part_of_PBE0's_value_kJ_per_mol": 23.5}, "the_broken_bond_in_PBE0-D3(BJ)": {"ligand": "PMe3", "distances_Å": {"Pt–P": 2.344}, "bond_order": 0.36, "relaxed_force_constant_N_per_m": 141, "ligand's_intrinsic_charge_e": 0.18, "ligand's_Bader_charge_e": 0.36, "electronic_energy_to_part_the_unrelaxed_fragments_kJ_per_mol": 188, "their_relaxation_afterwards_kJ_per_mol": {"the rest": -57, "the ligand": -5}}, "ceilings_on_the_rate": {"method": "A rough ceiling, as no path was searched: the equilibrium constant, times the rate at which the two products would rejoin if every collision of hard spheres 5 Å across did so, and at most kT/h. A barrier to rejoining, a change of spin or the need to line up makes the real rate lower, perhaps by powers of ten. It's the forward rate alone, in the high-pressure limit, so a small molecule at a reactor's pressure can be far slower, and a surface far faster. The rates aren't checked against measurements, and an error of 10 kJ/mol changes one 8-fold at 300 °C. The methods share their entropies, whose error can be tenfold too, and isn't in the spread.", "200 °C": {"log10_of_the_rate_per_s": {"ωB97M-V": 6.8, "PBE0-D3(BJ)": 5.3, "r²SCAN-D4": 5.1, "ωB97M(2)": 5.2, "CCSD(T)": 6.6}, "spread_across_methods_in_powers_of_ten": 1.6, "in_ωB97M-V": {"set_by": "the products' parting", "ΔH_kJ_per_mol": 105, "log10_of_the_prefactor_of_exp(−ΔH/RT)_per_s": 18.3}}, "300 °C": {"log10_of_the_rate_per_s": {"ωB97M-V": 8.9, "PBE0-D3(BJ)": 7.7, "r²SCAN-D4": 7.5, "ωB97M(2)": 7.6, "CCSD(T)": 8.7}, "spread_across_methods_in_powers_of_ten": 1.3, "in_ωB97M-V": {"set_by": "the products' parting", "ΔH_kJ_per_mol": 103, "log10_of_the_prefactor_of_exp(−ΔH/RT)_per_s": 18.2}}, "400 °C": {"log10_of_the_rate_per_s": {"ωB97M-V": 10.3, "PBE0-D3(BJ)": 9.3, "r²SCAN-D4": 9.2, "ωB97M(2)": 9.2, "CCSD(T)": 10.2}, "spread_across_methods_in_powers_of_ten": 1.1, "in_ωB97M-V": {"set_by": "the products' parting", "ΔH_kJ_per_mol": 102, "log10_of_the_prefactor_of_exp(−ΔH/RT)_per_s": 18.2}}}, "species": [{"species": "Pt(CO)3(PMe3)", "name": "tricarbonyl(trimethylphosphine)platinum", "formula": "C6H9O3PPt", "spin": "singlet", "starts_relaxed": {"by the learned potential": 24, "by DFT, until clearly higher": 3}, "in_PBE0-D3(BJ)": {"bonds_to_the_centre": [{"ligand": "CO", "count": 3, "distances_Å": {"Pt–C": 1.926}, "bond_order": 0.75, "relaxed_force_constant_N_per_m": 252, "ligand's_intrinsic_charge_e": -0.3}, {"ligand": "PMe3", "count": 1, "distances_Å": {"Pt–P": 2.344}, "bond_order": 0.36, "relaxed_force_constant_N_per_m": 141, "ligand's_intrinsic_charge_e": 0.18}], "angles_degrees": {"C–Pt–C": [114], "C–Pt–P": [105]}, "centre's_charge_e": {"intrinsic": 0.71, "Bader": 0.12}, "dipole_moment_D": 5.22, "highest_filled_level_eV": -6.21, "orbital_gap_eV": 5.73, "zero_point_energy_kJ_per_mol": 363.1, "entropy_at_298_K_J_per_mol_K": 519, "strongest_harmonic_infrared_bands_[cm⁻¹,km/mol]": [[354, 99], [510, 39], [967, 216], [2093, 2325], [2142, 339]], "atoms_Å": "Pt 0.000 0.000 0.000; C -1.378 1.286 0.396; O -2.199 2.031 0.661; C 1.752 0.776 -0.199; O 2.799 1.218 -0.289; C -0.466 -1.219 -1.416; O -0.739 -1.966 -2.234; C 1.814 -1.526 2.625; P 0.146 -1.329 1.925; C -0.816 -0.753 3.358; C -0.410 -3.051 1.743; H 2.214 -0.544 2.878; H 1.800 -2.154 3.519; H 2.465 -1.975 1.875; H -1.870 -0.699 3.083; H -0.698 -1.422 4.213; H -0.485 0.249 3.631; H -1.453 -3.058 1.426; H 0.182 -3.539 0.970; H -0.311 -3.604 2.680"}}, {"species": "Pt(CO)3", "name": "tricarbonylplatinum", "formula": "C3O3Pt", "spin": "singlet", "starts_relaxed": {"by the learned potential": 16, "by DFT, until clearly higher": 4}, "in_PBE0-D3(BJ)": {"bonds_to_the_centre": [{"ligand": "CO", "count": 3, "distances_Å": {"Pt–C": 1.922}, "bond_order": 0.76, "relaxed_force_constant_N_per_m": 251, "ligand's_intrinsic_charge_e": -0.17}], "angles_degrees": {"C–Pt–C": [120]}, "centre's_charge_e": {"intrinsic": 0.5, "Bader": 0.29}, "dipole_moment_D": 0.0, "highest_filled_level_eV": -7.8, "orbital_gap_eV": 4.86, "zero_point_energy_kJ_per_mol": 61.3, "entropy_at_298_K_J_per_mol_K": 369, "strongest_harmonic_infrared_bands_[cm⁻¹,km/mol]": [[377, 198], [469, 6], [523, 27], [2130, 2615]], "atoms_Å": "Pt 0.000 0.000 0.000; C 0.882 -1.120 -1.288; O 1.405 -1.782 -2.048; C 0.048 1.911 -0.196; O 0.077 3.040 -0.310; C -0.927 -0.791 1.485; O -1.476 -1.261 2.361"}}, {"species": "PMe3", "name": "trimethylphosphine", "formula": "C3H9P", "smiles": "CP(C)C", "spin": "singlet"}], "run_times": ["search over shapes, conformers and spins, with the learned potential OrbMol-v2, 3 runs (7 to 20 atoms): 17 to 164 s each on 4 vCPUs (AMD EPYC).", "PBE0-D3(BJ) relaxations and vibrations, in the DFT code (20 atoms): 550 s on 16 vCPUs (AMD EPYC).", "single points in four functionals, with PBE0's charges and bond orders, in the DFT code (20 atoms): 100 s on 16 vCPUs (AMD EPYC).", "PBE0-D3(BJ) relaxations and vibrations, in the DFT code, 2 runs (7 to 13 atoms): 23 to 726 s each on 4 vCPUs (AMD EPYC).", "single points in four functionals, with PBE0's charges and bond orders, in the DFT code, 2 runs (7 to 13 atoms): 56 to 111 s each on 4 vCPUs (AMD EPYC).", "PBE0 single points without and with spin–orbit coupling, in the DFT code (20 atoms): 23 s on 8 vCPUs (AMD EPYC).", "CCSD(T) in a triple-zeta basis, and MP2 in a quadruple-zeta one, in the DFT code (20 atoms): 30 s on one H200.", "PBE0 single points without and with spin–orbit coupling, in the DFT code, 2 runs (7 to 13 atoms): 5 to 13 s each on 4 vCPUs (AMD EPYC).", "CCSD(T) in a triple-zeta basis, and MP2 in a quadruple-zeta one, in the DFT code, 2 runs (7 to 13 atoms): 18 to 72 s each on 16 vCPUs (AMD EPYC).", "PBE0-D3(BJ) single points of the two unrelaxed fragments, in the DFT code (7 atoms): 16 s on 8 vCPUs (AMD EPYC)."]}